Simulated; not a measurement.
{"formula": "SrSiN2", "space_group": "P2_1/c", "property": "point defect", "of": {"defect": "Al on Si's site"}, "method": {"name": "r²SCAN supercell at one k-point, searched from several starting structures in PBEsol, corrected for its size, and set against HSE06's band edges", "program": "VASP 6.6.1, with our DFT code for the band edges and the permittivity, and pydefect 0.10.1 for the correction", "known_error": "Twenty-four acceptors' levels were 0.26 eV from measured ones on average, and mostly too deep, and localised holes were up to 0.8 eV too deep; formation energies were 0.5 eV off for Schottky and Frenkel pairs, nearly all in halides, and a like calculation of neutral oxygen vacancies was 0.8 eV off."}, "notes": ["Charges from +1 to −1 were calculated, in a supercell of 64 atoms whose images lie 9.6 Å apart. There, at one mean-value k-point, away from Γ, VASP relaxed seven defect structures with PBEsol, and then, with r²SCAN, the best at each charge that the defect held. A relaxation stops, often at its first step in the second functional, once it is predicted to gain under 4 meV more in the first or 8 meV in the second, and that gain is counted. One that runs out of steps may have up to 50 meV left. The size correction (after Kumagai and Oba) uses a static permittivity of 13.7 to 16.0 by axis.", "The remaining notes are on the crystal's structure and ground state.", "The gap in r²SCAN is typically 20 to 30% too narrow, by our tests."], "caution": "Some of these results are doubtful; see the notes after them.", "structure": {"cell": {"a": 5.995, "b": 7.273, "c": 5.509, "beta": 113.49}, "sites": [["Sr", "4e", 0.1617, 0.0707, 0.3241], ["Si", "4e", 0.3926, 0.6413, 0.4343], ["N", "4e", 0.2819, 0.7274, 0.1188], ["N", "4e", 0.2932, 0.0899, 0.9162]], "relaxed_in": "r²SCAN", "starting_structure": "a measured one from the Crystallography Open Database"}, "values": {"host_band_gap_eV": 4.08, "stable_charges": [0, -1], "further_charges_may_be_stable": true, "transition_levels": [{"charges": "0/-1", "above_valence_band_eV": 0.59, "below_conduction_band_eV": 3.48, "kind": "hole localised at the defect"}], "formation_energy_with_fermi_level_at_valence_band_top_eV": {"+1": 2.43, "0": 1.51, "-1": 2.1}, "formation_energy_with_fermi_level_in_mid_gap_eV": 0.06, "growth_for_these_energies": {"favours_the_defect": "most", "chemical_potentials_from_elements_at_0_K_eV": {"Al": -2.23, "Si": -2.69}, "in_equilibrium_with": ["N₂ gas at 1000 K and 1 bar", "solid AlN from the Materials Project", "solid Sr₅Al₂Si₂N₈ (structure by analogy)"]}, "unpaired_electrons": {"0": 1, "-1": 0}}, "ground_state": {"method": "r²SCAN", "program": "our DFT code", "energy_above_hull_meV_per_atom": 0, "magnetic_order": "none"}, "notes_on_the_results": {"notes": ["Aligned by the mean electrostatic potential, HSE06's valence-band top lies 0.58 eV below r²SCAN's, and its conduction-band bottom 0.09 eV above r²SCAN's, whose gap is 3.41 eV with the supercell's settings. Unless it is said below, a deep level stays put while those edges move, so its depth changes by that edge's shift.", "At the level (0/−1) the hole is localised on a single N (one with 1 Al, 1 Si and 4 Sr neighbours). Its energy is taken from the orbital that it empties, in the distorted cell with that orbital filled, since r²SCAN would spread it out, and moves with the valence-band top from r²SCAN to HSE06. In our tests holes that spread this far over their neighbours came out 0.2 to 0.3 eV too deep in a cell of the usual size. It isn't known whether the defect can turn positive, since no starting structure put a second hole into the first one's distortion.", "At a charge of −1, it has 4 N at 1.81 to 1.90 Å, where Si had 4 N at 1.71 to 1.77 Å. At a charge of 0 the defect has the localised hole. 40% of its orbital is on one N, with 35% in all on three more N nearby. The first N's bond to Si, of 1.69 Å, lengthens by 0.02 Å, its bond to Al, of 1.81 Å, lengthens by 0.03 Å, and its 4 bonds to Sr, of 2.58 to 3.08 Å, lengthen by between 0.02 and 0.11 Å.", "The following capture's numbers are only for information, and aren't settled, since the carrier is loosely trapped, and in GaN such a one's emission came out 0.8 eV too low. At a charge of 0 the defect can capture an electron from the conduction-band bottom, which frees 3.48 eV. The atoms then move, by 2.0 amu^½ Å in mass-weighted distance, and give 0.60 eV to phonons, so the emission peaks at 2.88 eV. Of that relaxation, 0.29 eV is the correction for the cell's size, mostly for the ions' polarisation beyond it. The motion and its forces are only those within the cell. By the forces that set off that motion, the phonons' mean energy is 68 meV, and so the Huang–Rhys factor is 8.8. That makes the band 0.48 eV wide at half its height in the cold, and 0.51 eV at 300 K. The two states' parabolas cross 3.4 eV up, which is the classical barrier to capture without light. Any error in HSE06's gap passes into these energies.", "N₂ is taken as no richer than at 1000 K and 1 bar, and all else is at 0 K. With the Fermi level less than 1.97 eV below the conduction-band bottom its energy is below zero, so it would form until it had pushed the Fermi level back.", "At a charge of +1, where it isn't stable, the last carriers may be the band's own, which only so small a cell holds near the defect. Only the nearest neighbours are listed, so longer bonds may be left out. HSE06 often makes so wide a gap too narrow, by a few tenths of an eV or, in the widest, by over 2 eV, so levels may lie further from one edge or both than is given, and one just inside the true gap may be missed. The edges' error also passes into the formation energies of charged states, and of those with a shallow or localised carrier."]}, "run_times": {"this_property": ["Our DFT code, r²SCAN single point (16 atoms, 48 k-points): 7 s on 4 vCPUs (AMD EPYC).", "Our DFT code, HSE06 single point with band energies (16 atoms, 24 k-points, bands at 3 k-points): 47 s on 16 vCPUs (AMD EPYC).", "Our DFT code, r²SCAN single point with band energies (16 atoms, 90 k-points, bands at 4 k-points): 13 s on 4 vCPUs (AMD EPYC).", "Our DFT code, r²SCAN DFPT Γ-point phonons, permittivity and Born charges with their ground state (16 atoms, 48 k-points, further k-points of its own for the field's response): 28 s on 16 vCPUs (AMD EPYC).", "pydefect, finite-size charge corrections, 13 runs: 2 to 4 s each on 4 vCPUs (AMD EPYC), summing to 30 s.", "Its runs, timed or not, include those on the perfect crystal, and any on an element, but not those behind its hull of competing phases."]}}